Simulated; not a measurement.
{"formula": "LaMg6Zn4", "space_group": "P-6m2", "property": "relaxed structure and formation energy", "method": {"name": "r²SCAN", "program": "dft", "known_error": "On alloys and other crystals with few anions or none in our tests, it missed measured formation enthalpies by 0.05 eV per atom and volumes by 1.5% on average. Its competing phases and elements may have used any of our builds. Put on one zero, their energies agreed within 0.13 meV per atom in nine of ten, but about one magnetic run in fifty ended in another state."}, "notes": ["A learned potential took the relaxation's first steps, and DFT finished it. No distortion of lower symmetry was looked for, except any that an order of spins or orbitals brings, so the crystal may be unstable against one.", "The hull is built from a list of measured and predicted phases of these elements, in the same method. Most of those were relaxed by a learned potential and then loosely by DFT, which in a few left the potential's cell as it was.", "The states at the Fermi level are averaged over about 0.1 eV.", "A label such as Mg1 counts that element's sites, in the structure's order.", "The formation energy is relative to double hcp La, hcp Mg and hcp Zn.", "Our list of phases has no other structure of this formula, so none was compared."], "values": {"formation_energy_eV_per_atom": -0.183, "energy_above_hull_meV_per_atom": 13, "cohesive_energy_eV_per_atom": 2.01, "band_gap_eV": 0.0, "states_at_fermi_level_per_eV_per_atom": 0.26, "unenhanced_sommerfeld_coefficient_mJ_per_K2_per_mol_of_atoms": 0.62, "density_g_per_cm3": 4.02, "volume_Å3_per_atom": 20.49, "magnetic_order": "none", "dimensions_of_bonding": 3, "is_polar": false, "nearest_neighbours_Å": {"Mg–Zn": 2.63, "La–Mg": 3.48}, "neighbours": {"La": "12 Mg (6 at 3.48 and 6 at 3.84 Å) and 6 Zn at 3.58 Å", "Mg1": "5 Zn (1 at 2.63 and 4 at 2.81 Å), 6 Mg (2 at 3.08 and 4 at 3.22 Å) and 2 La at 3.84 Å", "Mg2": "4 Zn (2 at 2.73 and 2 at 2.84 Å), 6 Mg (2 at 3.02 and 4 at 3.22 Å) and 2 La at 3.48 Å", "Zn1": "9 Mg (3 at 2.63 and 6 at 2.84 Å)", "Zn2": "6 Mg (2 at 2.73 and 4 at 2.81 Å), 2 Zn at 2.78 Å and 2 La at 3.58 Å"}, "lowest_mixture_of_other_formulas": [{"formula": "LaMg8Zn4", "space_group": "I4/mmm", "share_of_atoms": 0.844, "formation_energy_eV_per_atom": -0.171, "structure_is_from": "Alexandria"}, {"formula": "LaMgZn4", "space_group": "P6/mmm", "share_of_atoms": 0.156, "formation_energy_eV_per_atom": -0.329, "structure_is_by_analogy": true}], "energy_above_that_mixture_meV_per_atom": 13}, "structure": {"cell": {"a": 7.628, "c": 4.474}, "sites": [["La", "1a", 0, 0, 0], ["Mg", "3j", 0.5321, 0.4679, 0], ["Mg", "3k", 0.2014, 0.7986, 0.5], ["Zn", "1c", "1/3", "2/3", 0], ["Zn", "3k", 0.788, 0.212, 0.5]], "relaxed_in": "r²SCAN", "before_relaxation": {"source": "a calculated one from the Alexandria database", "space_group": "P-6m2", "cell": {"a": 7.696, "c": 4.494}, "sites": [["La", "1a", 0, 0, 0], ["Mg", "3j", 0.5324, 0.4676, 0], ["Mg", "3k", 0.2009, 0.7991, 0.5], ["Zn", "1c", "1/3", "2/3", 0], ["Zn", "3k", 0.79, 0.21, 0.5]]}}, "notes_on_the_results": {"notes": ["The relaxed crystal is itself among the listed phases, one from Alexandria.", "No lower state came from starting with parallel spins."]}, "run_times": {"relaxation_and_ground_state": ["The learned potential PET-MAD, first guess at the structure, which DFT may not use (11 atoms): 14 s on 4 vCPUs (AMD EPYC).", "r²SCAN single point, 5 runs (11 atoms): from 11 s (200 k-points, light settings) to 21 s (200 k-points, spin-polarised, light settings) on 4 vCPUs (AMD EPYC), summing to 82 s.", "r²SCAN relaxation, 2 runs (11 atoms): 11 s (539 k-points, 4 steps) and 12 s (225 k-points, 5 steps) on 16 vCPUs (AMD EPYC).", "r²SCAN single point with band energies (11 atoms, 225 k-points, bands at 116 k-points): 11 s on 16 vCPUs (AMD EPYC).", "Together these used 15 vCPU-minutes."]}}